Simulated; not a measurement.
{"formula": "NaHg2AcF8", "space_group": "P2/m", "property": "relaxed structure and formation energy", "method": {"name": "r²SCAN", "program": "our DFT code", "known_error": "On oxides and halides in our tests, it missed measured formation enthalpies by 0.07 eV per atom and volumes by 1% on average."}, "notes": ["The values with spin–orbit coupling rest on a further run, with no atom moved. All the others leave it out. In our tests on six compounds, our DFT code and VASP differed by 0.01 eV per atom on average in the coupling's effect on the formation energy.", "The hull is built from a list of measured and predicted phases of these elements, in the same method. Most of those were relaxed by a learned potential and then loosely by DFT, which in a few left the potential's cell as it was.", "A label such as F1 counts that element's sites, in the structure's order.", "The formation energy is relative to bcc Na, solid Hg, fcc Ac and F₂ molecules.", "Our list of phases has no other structure of this formula, so none was compared.", "Actinium has no stable isotope, so this crystal is radioactive.", "The gap of a halide in r²SCAN is typically 25 to 35% too narrow, by our tests.", "With spin–orbit coupling a gap in r²SCAN is usually too narrow, so it needn't be nearer the real one than the gap without."], "values": {"formation_energy_eV_per_atom": -2.759, "energy_above_hull_meV_per_atom": 66, "cohesive_energy_eV_per_atom": 3.81, "band_gap_eV": 2.85, "gap_is_direct": false, "least_direct_gap_eV": 3.02, "density_g_per_cm3": 7.15, "volume_Å3_per_atom": 15.53, "magnetic_order": "none", "formation_energy_with_spin_orbit_eV_per_atom": -2.747, "band_gap_with_spin_orbit_eV": 2.72, "least_direct_gap_with_spin_orbit_eV": 2.88, "dimensions_of_bonding": 3, "is_polar": false, "nearest_neighbours_Å": {"Hg–F": 2.21, "Na–F": 2.27, "Ac–F": 2.47}, "neighbours": {"Na": "8 F (2 at 2.27, 4 at 2.46 and 2 at 2.88 Å) [distorted NaF₈ cube]", "Hg": "7 F at 2.21 to 2.48 Å", "Ac": "8 F (2 at 2.47, 4 at 2.49 and 2 at 2.50 Å) [AcF₈ cube]", "F1": "1 Na at 2.27 Å, 2 Hg at 2.48 Å and 1 Ac at 2.50 Å", "F2": "2 Hg at 2.45 Å, 1 Ac at 2.47 Å and 1 Na at 2.88 Å", "F3": "2 Hg at 2.21 and 2.35 Å and 2 Na at 2.46 Å", "F4": "1 Hg at 2.35 Å and 2 Ac at 2.49 Å"}, "shortest_distances_of_other_pairs_Å": {"Hg–Hg": 3.56, "Na–Hg": 3.78}, "lowest_mixture_of_other_formulas": [{"formula": "HgF2", "space_group": "Fm-3m", "share_of_atoms": 0.5, "formation_energy_eV_per_atom": -1.614, "structure_is_from": "the Materials Project"}, {"formula": "AcF3", "space_group": "P6_3cm", "share_of_atoms": 0.333, "formation_energy_eV_per_atom": -4.577, "structure_is_by_analogy": true}, {"formula": "NaF", "space_group": "Fm-3m", "share_of_atoms": 0.167, "formation_energy_eV_per_atom": -2.951, "structure_is_from": "the Materials Project"}], "energy_above_that_mixture_meV_per_atom": 66}, "structure": {"cell": {"a": 5.603, "b": 4.045, "c": 8.225, "beta": 90.66}, "sites": [["Na", "1a", 0, 0, 0], ["Hg", "2n", 0.4706, 0.5, 0.7843], ["Ac", "1c", 0, 0, 0.5], ["F", "2m", 0.2153, 0, 0.7678], ["F", "2m", 0.3045, 0, 0.2844], ["F", "2n", 0.2476, 0.5, 0.0248], ["F", "2n", 0.2538, 0.5, 0.5387]], "relaxed_in": "r²SCAN", "before_relaxation": {"source": "a calculated one from the Alexandria database", "space_group": "P-1", "cell": {"a": 4.13, "b": 5.703, "c": 8.408, "alpha": 89.37, "beta": 89.66, "gamma": 86.7}, "sites": [["Na", "1a", 0, 0, 0], ["Hg", "2i", 0.4967, 0.5319, 0.785], ["Ac", "1b", 0, 0, 0.5], ["F", "2i", 0.0339, 0.7906, 0.7659], ["F", "2i", 0.0385, 0.6954, 0.2899], ["F", "2i", 0.4777, 0.2429, 0.4593], ["F", "2i", 0.4795, 0.2481, 0.9747]]}}, "notes_on_the_results": {"notes": ["DFT reaches this structure both by itself and after a learned potential has taken the relaxation's first steps. No distortion of lower symmetry was looked for, except any that an order of spins or orbitals brings, so the crystal may be unstable against one.", "The crystal's relaxation began in space group P-1 with 12 atoms in the primitive cell, and ended within 0.03 Å of the higher symmetry of space group P2/m.", "Through its 8 F, Na shares edges with 2 Na, 8 Hg and 2 Ac. Through its 7 F, Hg shares edges with 4 Na, 3 Hg and 2 Ac, and corners with 2 Ac. Through its 8 F, Ac shares edges with 2 Na, 4 Hg and 2 Ac, and corners with 4 Hg.", "No moments survive from a start with parallel spins.", "The band gap is indirect, from a point near k = (0.26, 0.5, −0.38) to Γ. The least direct gap lies at Γ. Here k is in the reciprocal axes of the conventional cell."]}, "run_times": {"relaxation_and_ground_state": ["The learned potential PET-MAD, first guess at the structure, which DFT may not use (12 atoms): 11 s on 4 vCPUs (AMD EPYC).", "Our DFT code, r²SCAN single point, 3 runs (12 atoms): from 18 s (32 k-points) to 61 s (48 k-points, spin-polarised) on 4 vCPUs (Intel Xeon), summing to 2.3 min.", "Our DFT code, r²SCAN relaxation, 6 runs (12 atoms): from 18 s (48 k-points, 2 steps) to 2.1 min (48 k-points, 27 steps) on 16 vCPUs (Intel Xeon), summing to 6.3 min.", "Our DFT code, r²SCAN single point with band energies (12 atoms, 48 k-points, bands at 173 k-points): 15 s on 16 vCPUs (Intel Xeon).", "Our DFT code, r²SCAN single point with band energies, 2 runs (12 atoms, 48 k-points): 28 s (bands at 22 k-points) and 29 s (bands at 15 k-points) on 4 vCPUs (Intel Xeon).", "Our DFT code, r²SCAN+SOC single point with band energies, 2 runs (12 atoms, 32 k-points): 47 s (bands at 14 k-points) and 7.7 min (with a search for the band edges over many further k-points) on 16 vCPUs (Intel Xeon).", "Together these used 4.2 vCPU-hours."]}}